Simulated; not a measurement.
{"formula": "Ca4AgO5", "space_group": "I4/m", "property": "relaxed structure and formation energy", "method": {"name": "r²SCAN", "program": "dft", "known_error": "On oxides and halides in our tests, it missed measured formation enthalpies by 0.07 eV per atom and volumes by 1% on average. Its competing phases and elements may have used one too. Put on one zero, their energies agreed within 0.13 meV per atom in nine of ten, but about one magnetic run in fifty ended in another state."}, "notes": ["A learned potential took the relaxation's first steps, and DFT finished it. No distortion of lower symmetry was looked for, except any that an order of spins or orbitals brings, so the crystal may be unstable against one.", "The hull is built from a list of measured and predicted phases of these elements, in the same method. Most of those were relaxed by a learned potential and then loosely by DFT, which in a few left the potential's cell as it was.", "In our tests the cohesive energies of 22 transition metals missed by 0.4 eV per atom on average, and a compound carries its elements' errors in proportion.", "The states at the Fermi level are averaged over about 0.1 eV.", "A label such as O1 counts that element's sites, in the structure's order.", "The formation energy is relative to fcc Ag, fcc Ca and O₂ molecules.", "Our list of phases has no other structure of this formula, so none was compared.", "Without a U, r²SCAN can turn an insulating oxide or halide with moments into a metal.", "r²SCAN can give a metal moments that are too large, or that the real one lacks, and can choose the wrong order."], "caution": "Some of these results are doubtful; see the notes after them.", "values": {"formation_energy_eV_per_atom": -2.585, "energy_above_hull_meV_per_atom": 41, "cohesive_energy_eV_per_atom": 5.13, "band_gap_eV": 0.0, "states_at_fermi_level_per_eV_per_atom": 0.42, "unenhanced_sommerfeld_coefficient_mJ_per_K2_per_mol_of_atoms": 0.98, "density_g_per_cm3": 4.28, "volume_Å3_per_atom": 13.5, "magnetic_order": "ferromagnetic", "kind_of_order_is_decided_in_this_method": false, "net_moment_μB_per_formula_unit": 0.18, "dimensions_of_bonding": 3, "is_polar": false, "nearest_neighbours_Å": {"Ag–O": 2.35, "Ca–O": 2.35}, "neighbours": {"Ag": "6 O (2 at 2.35 and 4 at 2.46 Å) [AgO₆ octahedron]", "Ca": "6 O (2 at 2.35, 2 at 2.36 and 2 at 2.40 Å) [CaO₆ octahedron, angles 88 to 94°]", "O1": "2 Ag at 2.35 Å and 4 Ca at 2.40 Å", "O2": "5 Ca (2 at 2.35, 2 at 2.36 and 1 at 2.40 Å) and 1 Ag at 2.46 Å"}, "shortest_distances_of_other_pairs_Å": {"Ca–Ca": 3.31, "Ag–Ca": 3.36}, "lowest_mixture_of_other_formulas": [{"formula": "CaO", "space_group": "Fm-3m", "share_of_atoms": 0.6, "formation_energy_eV_per_atom": -3.219, "structure_is_from": "the Materials Project"}, {"formula": "CaAgO2", "space_group": "C2/m", "share_of_atoms": 0.4, "formation_energy_eV_per_atom": -1.736, "structure_is_by_analogy": true}], "energy_above_that_mixture_meV_per_atom": 41}, "structure": {"cell": {"a": 7.579, "c": 4.702}, "sites": [["Ag", "2a", 0, 0, 0], ["Ca", "8h", 0.2004, 0.3957, 0], ["O", "2b", 0, 0, 0.5], ["O", "8h", 0.1032, 0.6921, 0]], "relaxed_in": "r²SCAN", "before_relaxation": {"source": "a calculated one from the Alexandria database", "space_group": "I4/m", "cell": {"a": 7.648, "c": 4.769}, "sites": [["Ag", "2a", 0, 0, 0], ["Ca", "8h", 0.2009, 0.3958, 0], ["O", "2b", 0, 0, 0.5], ["O", "8h", 0.1037, 0.6912, 0]]}}, "notes_on_the_results": {"notes": ["In a separate calculation of its elastic constants at 0 K, a strain lowered the structure's energy, so it came out mechanically unstable. These values are for it undistorted.", "Through its 6 O, Ag shares edges with 12 Ca, and corners with 2 Ag (Ag–O–Ag 180°) and 4 Ca. Through its 6 O, Ca shares edges with 3 Ag and 9 Ca, and corners with 1 Ag and 5 Ca (Ca–O–Ca 176 to 180°).", "The relaxed crystal is itself among the listed phases, one from Alexandria.", "The magnetic order is undecided, since the lowest states are too close to rank with confidence."]}, "run_times": {"relaxation_and_ground_state": ["The learned potential PET-MAD, first guess at the structure, which DFT may not use (10 atoms): 19 s on 4 vCPUs (AMD EPYC).", "r²SCAN single point, 12 runs: from 5 s (10 atoms, 160 k-points, light settings) to 74 s (10 atoms, 768 k-points, spin-polarised) on 4 vCPUs, summing to 4.0 min.", "r²SCAN relaxation (10 atoms, 320 k-points, spin-polarised, 6 steps): 25 s on 4 vCPUs (AMD EPYC 9R45).", "r²SCAN relaxation, 2 runs (10 atoms, 768 k-points, 4 steps): 7 s and 27 s (spin-polarised) on 16 vCPUs.", "r²SCAN single point with band energies (10 atoms, 768 k-points, bands at 201 k-points, spin-polarised): 14 s on 16 vCPUs (AMD EPYC).", "Together these used 32 vCPU-minutes."]}}